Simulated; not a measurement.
{"formula": "BaMnZnP", "space_group": "P4/nmm", "property": "orbital make-up of the electronic states", "method": {"name": "r²SCAN+rVV10, with Löwdin's projections of the states", "program": "our DFT code", "known_error": "In our tests on 61 crystals, our DFT code and VASP agreed within 0.05 eV on a centre and 1 point on a share nine times in ten, but another choice of orbitals often changes a share by 10 to 60% of itself, and typically moves a centre by 0.1 eV, or by 0.3 for an early metal's d and 0.7 for a metal's p."}, "notes": ["Our DFT code projects the states on free atoms' orbitals, made orthogonal by Löwdin's method, and our own script averages over energy, so counts and shares are approximate.", "A shell's centre is the mean energy of the middle 80% of its filled states, over all its element's atoms, and its marks are the means around their 10% and 90% points. Its count includes its share of the bonds, so a formally empty shell has one too.", "In our tests against measurement (in arXiv:1505.05245 and arXiv:2007.11150), r²SCAN put the d states of Zn and Cd 1.6 to 3.2 eV too high.", "Energies are from the Fermi level, and states are counted down to −12 eV, or −17 for Ba 5p, Zn 3d and P 3p. A shell may have gaps between its marks, so its centre is a mean and needn't be a level. Weight in a distant band can pull a mark far out, and the centre too.", "Densities of states are of both spins, and are converged to about 5%, except beside narrow peaks and in dips. Those at the Fermi level are averaged over about 0.1 eV, so beside a steep edge they take in its tail.", "The rest of the states lies in shells that aren't named, such as most elements' outer s, or in no orbital, as between the atoms. Most metals' empty p shells aren't projected on, so their neighbours' counts and shares take in part of that weight.", "The empty d shell of Ba is projected on for the shares, and not for the counts.", "The d shell of Ba is wide enough to take in part of the neighbours' states, so its weight at the Fermi level can be too high.", "These states are calculated without spin–orbit coupling, which would split Ba 5p.", "The remaining notes are on the crystal's structure and ground state.", "r²SCAN+rVV10 can give a metal moments that are too large, or that the real one lacks, and can choose the wrong order."], "structure": {"origin_choice": 2, "cell": {"a": 3.974, "c": 12.067}, "sites": [["Ba", "2c", 0.25, 0.25, 0.2574], ["Mn", "2a", 0.75, 0.25, 0], ["Zn", "2b", 0.75, 0.25, 0.5], ["P", "2c", 0.25, 0.25, 0.8841]], "relaxed_in": "r²SCAN+rVV10", "starting_structure": "a calculated one from the Alexandria database"}, "values": {"filled_shells": {"Ba 5p": {"electrons_per_atom": 6.0, "centre_eV": -14.29, "lower_mark_eV": -14.7, "upper_mark_eV": -13.6}, "Mn 3d": {"electrons_per_atom": 5.6, "centre_eV": -3.59, "lower_mark_eV": -5.1, "upper_mark_eV": -1.6}, "Zn 3d": {"electrons_per_atom": 10.0, "centre_eV": -7.26, "lower_mark_eV": -7.5, "upper_mark_eV": -7.0}, "P 3p": {"electrons_per_atom": 4.5, "centre_eV": -3.77, "lower_mark_eV": -5.6, "upper_mark_eV": -1.7}}, "states_at_the_fermi_level_per_eV_per_atom": 0.44, "mean_states_per_eV_per_atom_in_ranges_from_the_fermi_level": {"−1.5 to 0 eV": 0.31, "−0.3 to 0 eV": 0.34, "0 to 0.3 eV": 0.59, "0 to 1.5 eV": 0.86}, "shares_at_the_fermi_level_percent": {"Ba 5d": 40, "Mn 3d": 28, "P 3p": 2, "the rest": 29}, "states_at_the_fermi_level_per_eV_per_atom_of_its_element": {"Ba 5d": 0.7, "Mn 3d": 0.49, "Zn 3d": 0.006, "P 3p": 0.041}}, "ground_state": {"method": "r²SCAN+rVV10", "program": "our DFT code", "energy_above_hull_meV_per_atom": 129, "magnetic_order": "antiferromagnetic"}, "notes_on_the_results": {"notes": ["Within 1.5 eV of the Fermi level the density of states, per eV and atom and averaged over about 0.1 eV, is highest (1.33) at +1.40 eV. Within 1.5 eV of the Fermi level it is lowest (0.20) at −0.90 eV."]}, "run_times": {"this_property": ["Our DFT code, r²SCAN+rVV10 single point with density of states, 2 runs (8 atoms, 243 k-points, 1,734-point k-mesh for the density of states, spin-polarised): 42 to 53 s each on 16 vCPUs (AMD EPYC).", "Of these, the runs added for the analysis of the shells (methods run: r²SCAN+rVV10) used 14 vCPU-minutes.", "Of these, the runs added for the analysis of the Fermi level (methods run: r²SCAN+rVV10) used 11 vCPU-minutes.", "A calculation may also rest on runs that weren't added for it."]}}